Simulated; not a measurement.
{"formula": "C19H17N", "space_group": "P2_1", "property": "effective masses", "method": {"name": "r²SCAN+rVV10 without spin–orbit coupling or phonons, as the bare bands' conductivity masses, averaged over each edge's carriers at 300 K", "program": "The DFT code and BoltzTraP2 26.3.1"}, "notes": ["A carrier's mass is the harmonic mean over directions.", "The distance to the next band is the least at one k-point, among the states within 0.1 eV of the edge.", "A density-of-states mass gives the effective density of states at 300 K, and can lie under the conductivity mass where a band isn't parabolic.", "Values are capped at 50 mₑ. A heavier mass is only rough, and the interpolation's noise can make it far too light.", "Coordinates of k are in the reciprocal axes of the conventional cell.", "The remaining notes are on the crystal's structure and ground state.", "In a crystal of molecules, the gap in r²SCAN+rVV10 was typically 35 to 45% narrower than by G₀W₀ in our tests."], "structure": {"cell": {"a": 7.96, "b": 7.621, "c": 11.265, "beta": 97.21}, "sites": [["C", "2a", 0.0474, 0, 0.3981], ["C", "2a", 0.0558, 0.8514, 0.321], ["C", "2a", 0.0954, 0.2982, 0.75], ["C", "2a", 0.1088, 0.588, 0.6002], ["C", "2a", 0.1069, 0.9124, -0.0002], ["C", "2a", 0.1521, 0.8532, 0.8911], ["C", "2a", 0.1729, 0.4415, 0.3157], ["C", "2a", 0.1943, 0.0543, 0.473], ["C", "2a", 0.2145, 0.7645, 0.3193], ["C", "2a", 0.2456, 0.3856, 0.7454], ["C", "2a", 0.2165, 0.0208, 0.0726], ["C", "2a", 0.2253, 0.6, 0.2452], ["C", "2a", 0.2527, 0.5316, 0.6695], ["C", "2a", 0.3028, 0.9074, 0.8533], ["C", "2a", 0.3449, 0.9683, 0.4694], ["C", "2a", 0.3549, 0.8255, 0.3913], ["C", "2a", 0.3713, 0.0688, 0.0374], ["C", "2a", 0.4145, 0.0149, 0.9265], ["C", "2a", 0.422, 0.5651, 0.1104], ["H", "2a", -0.0122, 0.8718, 0.0286], ["H", "2a", 0.0432, 0.4549, 0.3366], ["H", "2a", 0.0702, 0.7642, 0.8357], ["H", "2a", 0.0944, 0.1852, 0.8081], ["H", "2a", 0.113, 0.7003, 0.5415], ["H", "2a", 0.1394, 0.6123, 0.1613], ["H", "2a", 0.1831, 0.3211, 0.2647], ["H", "2a", 0.1832, 0.0639, 0.1583], ["H", "2a", 0.1853, 0.1642, 0.5332], ["H", "2a", 0.257, 0.4301, 0.3996], ["H", "2a", 0.3597, 0.3403, 0.7993], ["H", "2a", 0.3376, 0.8658, 0.7677], ["H", "2a", 0.3723, 0.598, 0.6653], ["H", "2a", 0.3218, 0.6005, 0.0378], ["H", "2a", 0.457, 1.0083, 0.5279], ["H", "2a", 0.4591, 0.1498, 0.0951], ["H", "2a", 0.4754, 0.7609, 0.3879], ["N", "2a", 0.3969, 0.5659, 0.2196]], "relaxed_in": "r²SCAN+rVV10", "starting_structure": "a measured one from the Crystallography Open Database"}, "values": {"electron_mass_mₑ": 4.8, "electron_masses_by_direction_mₑ": {"along a": 2.0, "along b": 9.3, "normal to the ab plane": "over 50"}, "electron_density_of_states_mass_mₑ": 7.1, "effective_density_of_conduction_states_at_300_K_per_cm3": 4.8e+20, "conduction_bottom_at": "near k = (0.5, 0.19, 0)", "distance_to_the_next_conduction_band_eV": 0.0, "hole_mass_mₑ": 14, "hole_masses_by_direction_mₑ": {"along b": 5.5, "along c": 33, "normal to the bc plane": "over 50"}, "hole_density_of_states_mass_mₑ": 9.9, "effective_density_of_valence_states_at_300_K_per_cm3": 7.8e+20, "valence_top_at": "zone-boundary point k = (0.5, 0, −0.5)", "distance_to_the_next_valence_band_eV": 0.03}, "ground_state": {"method": "r²SCAN+rVV10", "program": "dft", "energy_above_hull_meV_per_atom": 158, "magnetic_order": "none"}, "notes_on_the_results": {"notes": ["The conduction band comes within 0.02 eV of its bottom at the zone-boundary point k = (0.5, 0, −0.5) too.", "Electrons, whose edge lies at a point near k = (0.5, 0.19, 0): 1.98 mₑ along a, 9.26 along b and 76 normal to the ab plane, with a harmonic mean of 4.80. Their band comes within 0.02 eV of that edge at the zone-boundary point k = (0.5, 0, −0.5), where the gap counts as direct. Their density-of-states mass, with all bands and valleys, is 7.11 mₑ. At the edge's own wavevector, the next band lies 0.18 eV higher. Among the states within 0.1 eV of the edge, that vertical distance falls to zero.", "Holes, whose edge lies at the zone-boundary point k = (0.5, 0, −0.5): 5.46 mₑ along b, 33.0 along c and 760 normal to the bc plane, with a harmonic mean of 14.0. Their density-of-states mass, with all bands and valleys, is 9.91 mₑ. At the edge's own wavevector, the next band lies 0.31 eV lower. Among the states within 0.1 eV of the edge, that vertical distance falls to about 0.03 eV.", "The remaining notes are on the crystal's structure and ground state.", "Its volume ends 8% smaller than in the measured structure from which it began. The calculation leaves out thermal and zero-point expansion."], "on_the_method": {"known_error": "We have no test on crystals of molecules or on bands as narrow as its electrons' and holes', whose masses depend strongly on the functional, and whose real carriers often hop as small polarons."}}, "run_times": {"this_property": ["r²SCAN+rVV10 single point with band energies, 6 runs (74 atoms, 18 k-points): from 11 s (bands at 1 k-point) to 1.8 min (bands at 320 k-points) on 16 vCPUs (AMD EPYC), summing to 5.6 min.", "BoltzTraP2, band interpolation and Boltzmann transport (74 atoms, 6 bands, 422 irreducible k-points): 3 s on 4 vCPUs (AMD EPYC).", "Together these used 90 vCPU-minutes."]}}